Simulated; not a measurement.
{"formula": "LiLa4AuO8", "space_group": "Cmmm", "property": "effective masses", "method": {"name": "r²SCAN without spin–orbit coupling or phonons, as the bare bands' conductivity masses, averaged over each edge's carriers at 300 K", "program": "The DFT code and BoltzTraP2 26.3.1"}, "notes": ["A carrier's mass is the harmonic mean over directions.", "The distance to the next band is the least at one k-point, among the states within 0.1 eV of the edge.", "Spin–orbit coupling on its heavy atoms can change the masses markedly.", "Values are capped at 50 mₑ. A heavier mass is only rough, and the interpolation's noise can make it far too light.", "Coordinates of k are in the reciprocal axes of the conventional cell.", "The remaining notes are on the crystal's structure and ground state.", "In our tests on compounds of Rh, Ir, Pd, Pt or Au with oxygen or a halogen, the gap in r²SCAN was typically 30 to 50% narrower than HSE06's, which may itself be too wide."], "caution": "Some of these results are doubtful; see the notes after them.", "structure": {"cell": {"a": 5.753, "b": 12.485, "c": 5.753}, "sites": [["Li", "2a", 0, 0, 0], ["La", "4i", 0, 0.351, 0], ["La", "4j", 0, 0.1496, 0.5], ["Au", "2c", 0.5, 0, 0.5], ["O", "8m", 0.25, 0.25, 0.2493], ["O", "8o", 0.2525, 0, 0.2526]], "relaxed_in": "r²SCAN", "starting_structure": "a measured one from the Crystallography Open Database"}, "values": {"electron_mass_mₑ": 1.3, "electron_masses_by_direction_mₑ": {"along a": 0.84, "along c": 0.84, "along b": "over 50"}, "electron_density_of_states_mass_mₑ": 3.1, "effective_density_of_conduction_states_at_300_K_per_cm3": 1.4e+20, "conduction_bottom_at": "zone-boundary point k = (0.5, 0.5, 0.5)", "distance_to_the_next_conduction_band_eV": 2.43, "hole_mass_mₑ": 4.4, "hole_masses_by_direction_mₑ": {"along c": 2.9, "along a": 3.0, "along b": "over 50"}, "hole_density_of_states_mass_mₑ": 7.3, "effective_density_of_valence_states_at_300_K_per_cm3": 5e+20, "valence_top_at": "zone-boundary point k = (0.5, 0.5, 0.5)", "distance_to_the_next_valence_band_eV": 0.11}, "ground_state": {"method": "r²SCAN", "program": "dft", "energy_above_hull_meV_per_atom": 0, "magnetic_order": "none"}, "notes_on_the_results": {"notes": ["Electrons, whose edge lies at the zone-boundary point k = (0.5, 0.5, 0.5): 0.84 mₑ along a, 0.84 along c and 540 along b, with a harmonic mean of 1.26. Their density-of-states mass, with all bands and valleys, is 3.15 mₑ. At the edge's own wavevector, the next band lies 2.63 eV higher. Among the states within 0.1 eV of the edge, that vertical distance falls to about 2.43 eV.", "Holes, whose edge lies at the zone-boundary point k = (0.5, 0.5, 0.5): 2.89 mₑ along c, 3.05 along a and 100 along b, with a harmonic mean of 4.39. Their density-of-states mass, with all bands and valleys, is 7.33 mₑ. At the edge's own wavevector, the next band lies 0.30 eV lower. Among the states within 0.1 eV of the edge, that vertical distance falls to about 0.11 eV."], "on_the_method": {"known_error": "We have no test on bands as narrow as its holes', whose masses depend strongly on the functional, and whose real carriers often hop as small polarons."}}, "run_times": {"this_property": ["r²SCAN single point with band energies, 2 runs (14 atoms, 48 k-points): 10 s (bands at 2 k-points) and 19 s (bands at 60 k-points) on 4 vCPUs (AMD EPYC).", "r²SCAN single point with band energies, 4 runs (14 atoms, 48 k-points): from 11 s (bands at 242 k-points) to 26 s (bands at 320 k-points) on 16 vCPUs (AMD EPYC), summing to 78 s.", "BoltzTraP2, band interpolation and Boltzmann transport (14 atoms, 5 bands, 503 irreducible k-points): 6 s on 4 vCPUs (AMD EPYC).", "Together these used 23 vCPU-minutes."]}}